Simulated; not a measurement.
{"formula": "Ba2YTaO6", "space_group": "I4/m", "property": "point defect", "of": {"defect": "Ti on Ta's site"}, "method": {"name": "HSE06 supercell at one k-point, with the atoms held where r²SCAN left them after a search in PBEsol, and corrected for its size", "program": "VASP 6.6.1, with our DFT code for the band gap and the permittivities, and pydefect 0.10.1 for the correction", "known_error": "Only two deep acceptors' levels were checked, which were 0.06 and 0.13 eV deeper than measured; it binds localised holes less deeply than our study in r²SCAN, by up to 2 eV in the widest gaps."}, "notes": ["Charges from +3 to −2 were calculated, in a supercell of 60 atoms whose images lie 10.3 Å apart. There, at one mean-value k-point, away from Γ, VASP relaxed 18 defect structures with PBEsol, and then, with r²SCAN, the best at each charge that the defect held. A relaxation stops, often at its first step in the second functional, once it is predicted to gain under 4 meV more in the first or 8 meV in the second, and that gain is counted. One that runs out of steps may have up to 50 meV left. The size correction (after Kumagai and Oba) uses a static permittivity of 34 to 36 by axis.", "This Ti has no valence electron left to give once the defect's charge is −1, so at +1 the further holes are on the host's atoms. Only the nearest neighbours are listed, so longer bonds may be left out.", "In such a compound of Ta, HSE06's gap may be too wide as well as too narrow, and the levels' depths err with it.", "The remaining notes are on the crystal's structure and ground state.", "In a wide-gap oxide of Ti, V, Nb, Ta, Mo or W, the gap in r²SCAN is typically 0 to 15% below the measured edge of absorption, by our tests."], "caution": "Some of these results are doubtful; see the notes after them.", "structure": {"cell": {"a": 5.965, "c": 8.48}, "sites": [["Ba", "4d", 0, 0.5, 0.25], ["Y", "2a", 0, 0, 0], ["Ta", "2b", 0, 0, 0.5], ["O", "4e", 0, 0, 0.2645], ["O", "8h", 0.2394, 0.29, 0]], "relaxed_in": "r²SCAN", "starting_structure": "a calculated one from the Materials Project"}, "values": {"host_band_gap_eV": 5.06, "stable_charges": [1, -1, -2], "further_charges_may_be_stable": true, "transition_levels": [{"charges": "+1/-1", "above_valence_band_eV": 1.06, "below_conduction_band_eV": 4.0}, {"charges": "-1/-2", "above_valence_band_eV": 4.83, "below_conduction_band_eV": 0.23}]}, "ground_state": {"method": "r²SCAN", "program": "our DFT code", "energy_above_hull_meV_per_atom": 0, "magnetic_order": "none"}, "notes_on_the_results": {"notes": ["VASP then ran HSE06 on six of the defect's structures and on the perfect cell, with the atoms held. Those are the states that were stable in r²SCAN or might become so, with any other spin that lay lowest in PBEsol but that neither of the two could hold, and the hybrid hasn't tested any other charge. The valence-band top is the perfect cell's highest level, moved by r²SCAN's step from its k-point to the true top, and the gap of 5.1 eV is HSE06's by our DFT code. These values leave out spin–orbit coupling, which narrows the ground state's gap by 0.07 eV.", "A charge of +2 isn't counted, since its last carriers may belong to the host, and stay near the defect only in so small a cell. But it may be a real state of the defect.", "As the Fermi level rises through the gap, the defect's charge seems to go from +2 to +1, then −1, then −2. (+2/+1) isn't settled, and came out 0.09 eV above the valence-band top and 4.97 eV below the conduction-band bottom. (+1/−1) lies 1.06 eV above the valence-band top and 4.00 eV below the conduction-band bottom. It takes more than one electron at once (negative U), and there the charge 0 lies 0.27 eV higher. (−1/−2) lies 4.83 eV above the valence-band top and 0.23 eV below the conduction-band bottom.", "Counting from the valence-band top, the study from r²SCAN's energies, in the same gap, has (+1/0) at 0.95 eV; (0/−1) at 0.98 eV; (−1/−2) at 5.00 eV. That study's energy at a charge of 0 isn't plain r²SCAN's, whose self-interaction tends to spread a carrier. The trapped hole's energy is taken from its orbital, as calculated in the same structure without that carrier.", "At a charge of −1, it has 6 O at 1.99 Å, where Ta had 6 O at 2.00 Å. At a charge of −2, with one unpaired electron and 90% of the atoms' spin on one Ti, it has 6 O at 2.02 to 2.07 Å, where Ta had 6 O at 2.00 Å. At a charge of +1, it has 6 O at 1.85 to 2.11 Å, where Ta had 6 O at 2.00 Å, and 2 O atoms have moved 0.7 to 0.8 Å off their sites, and two O have formed a bond of 1.51 Å. At a charge of +2, with one unpaired electron, it has 6 O at 1.84 to 2.10 Å, where Ta had 6 O at 2.00 Å, and 2 O atoms have moved 0.7 to 0.8 Å off their sites, and two O have formed a bond of 1.47 Å.", "At a charge of +2, HSE06 leaves a force of 1.2 eV/Å, net of any in the perfect cell, on an atom, so that state might gain up to some tenths of an eV by relaxing. With self-interaction taken out, the study in r²SCAN traps a hole 0.98 eV from the valence-band top, at a charge of 0. Methods can differ by half an eV or more on such a carrier, even on one structure.", "Where Ti has a partly filled d or f shell, its levels are less sure, since its structures and spins come from semilocal functionals, and a hybrid too can misplace such a shell. That near the valence-band top, and at so high a charge, (+2/+1) may not lie in the gap at all, given the error of the correction for the cell's size. That near the conduction-band bottom, and at so high a charge, (−1/−2) may not lie in the gap at all, given the error of the correction for the cell's size."]}, "run_times": {"this_property": ["Our DFT code, HSE06 single point with band energies (10 atoms, 4×4×4 k-mesh, bands at 2 k-points): 33 s on 16 vCPUs (Intel Xeon).", "Our DFT code, r²SCAN single point with band energies (10 atoms, 5×5×5 k-mesh, bands at 4 k-points): 14 s on 4 vCPUs (Intel Xeon).", "Our DFT code, r²SCAN DFPT Γ-point phonons, permittivity and Born charges with their ground state (10 atoms, 4×4×4 k-mesh, further k-points of its own for the field's response): 20 s on 16 vCPUs (AMD EPYC).", "pydefect, finite-size charge corrections, 27 runs: 1 to 3 s each on 4 vCPUs, summing to 63 s.", "Its runs, timed or not, include those on the perfect crystal, and the semilocal search for the defect's structures."]}}